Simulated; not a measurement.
{"formula": "CoFeF5", "space_group": "Immm", "property": "effective masses", "method": {"name": "r²SCAN+U without spin–orbit coupling or phonons, as the bare bands' conductivity masses, averaged over each edge's carriers at 300 K", "program": "The DFT code and BoltzTraP2 26.3.1"}, "notes": ["A carrier's mass is the harmonic mean over directions.", "The distance to the next band is the least at one k-point, among the states within 0.1 eV of the edge.", "The masses are averaged over magnetic domains.", "The moments are held in their order, which a real crystal may have lost at 300 K. Another order, even of nearly the same energy, can halve or double a heavy mass.", "Values are capped at 50 mₑ. A heavier mass is only rough, and the interpolation's noise can make it far too light.", "These masses can depend strongly on the U, and with the same U two codes differed by a quarter in one of our tests. Real carriers in such a crystal may hop as small polarons, which are left out.", "The remaining notes are on the crystal's structure and ground state.", "In our tests on five chlorides and bromides, the gap in r²SCAN with a U was up to 1.5 eV too narrow. We have tested no fluoride, whose gap may be several eV too narrow.", "r²SCAN+U can choose the wrong magnetic order, or give one to a crystal that really has none."], "caution": "Some of these results are doubtful; see the notes after them.", "values": {"electron_mass_mₑ": "over 50", "electron_masses_by_direction_mₑ": {"along a": 42, "along b": "over 50", "along c": "over 50"}, "electron_density_of_states_mass_mₑ": 34, "effective_density_of_conduction_states_at_300_K_per_cm3": 5e+21, "distance_to_the_next_conduction_band_of_its_spin_eV": 0.02, "hole_mass_mₑ": 42, "hole_masses_by_direction_mₑ": {"along c": 14, "along b": "over 50", "along a": "over 50"}, "hole_density_of_states_mass_mₑ": 29, "effective_density_of_valence_states_at_300_K_per_cm3": 3.9e+21, "distance_to_the_next_valence_band_of_its_spin_eV": 0.41}, "structure": {"cell": {"a": 3.742, "b": 6.35, "c": 7.683}, "sites": [["Co", "2a", 0, 0, 0], ["Fe", "2c", 0.5, 0.5, 0], ["F", "2d", 0.5, 0, 0.5], ["F", "4h", 0, 0.3074, 0.5], ["F", "4i", 0, 0, 0.2495]], "relaxed_in": "r²SCAN+U (U = 2.3 eV on Co and 2.5 eV on Fe)", "starting_structure": "a calculated one from the Alexandria database"}, "ground_state": {"method": "r²SCAN+U", "program": "dft", "energy_above_hull_meV_per_atom": 76, "magnetic_order": "antiferromagnetic"}, "notes_on_the_results": {"notes": ["Electrons: 42.2 mₑ along a, 91 along b and 190 along c, with a harmonic mean of 75. Their density-of-states mass, with all bands and valleys, is 34.0 mₑ. At the edge's own wavevector, the next band of its spin lies 0.06 eV higher. Among the states within 0.1 eV of the edge, that vertical distance falls to about 0.02 eV.", "Holes: 14.5 mₑ along c, 710 along b and 760 along a, with a harmonic mean of 41.9. Their density-of-states mass, with all bands and valleys, is 29.1 mₑ. At the edge's own wavevector, the next band of its spin lies 0.58 eV lower. Among the states within 0.1 eV of the edge, that vertical distance falls to about 0.41 eV.", "The magnetic cell is twice as large as the crystal's primitive cell. That folds the bands, so the next band can be the same one, brought from another wavevector.", "The remaining notes are on the crystal's structure and ground state.", "In its magnetic order, a distortion strains the crystal by up to 1.5% and shifts atoms by up to 0.06 Å, which is averaged out in the structure that is given."], "on_the_method": {"known_error": "We have no test on magnets or on bands as narrow as its electrons' and holes', whose masses depend strongly on the functional and the U, and whose real carriers often hop as small polarons."}}, "run_times": {"this_property": ["r²SCAN+U single point with band energies, 4 runs (14 atoms, 243 k-points, spin-polarised): from 12 s (bands at 40 k-points) to 38 s (bands at 320 k-points) on 16 vCPUs (AMD EPYC), summing to 1.7 min.", "BoltzTraP2, band interpolation and Boltzmann transport (14 atoms, 10 bands, 89 irreducible k-points): 5 s on 4 vCPUs (AMD EPYC).", "Together these used 28 vCPU-minutes."]}}